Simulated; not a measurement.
{"series": "XPS lines: the Ge vacancy in a stack of Si₀.₇₅Ge₀.₂₅ on Si(001), by its depth at interface 1, the (001) interface of Si₀.₇₅Ge₀.₂₅ under Si", "what_changes": "its depth. The atom with the hole differs too, as each member says", "about": "These values are gathered from the members' own records, and the series may have further members that aren't given here. A pair of members is compared in the methods that have both. The methods disagree on it if two put it in opposite orders, each by more than any stated margin, and it's otherwise too close to tell if one is within that margin. Signs are counted likewise. A percentage is null where the mean size is within the margin. Agreement between methods doesn't show that they're right.", "quantities": [{"quantity": "the change that the defect makes in an atom's Ge 2p binding energy, in eV, with the defect in charge −2", "methods_and_checks": ["XPS binding energies by ΔSCF in VASP 6.6.1, with plane waves to 420 eV and PAW potentials, in the screened hybrid HSE06, the meta-GGA r²SCAN and the GGA PBEsol, each self-consistent. A binding energy is the total energy with one core electron taken from one atom, less the ground state's, with the atoms held. The valence electrons relax about the hole. The hole is spherical and has no spin, and the other core electrons are frozen, so there are no multiplets, spin–orbit splittings, satellites or widths. The structures were relaxed beforehand in our DFT code's HSE06. The runs have the one k-point (¼, ¼, ¼). The electron leaves the cell, and the hole's periodic images are removed by this study's own solution of Komsa and Pasquarello's model, with the layers' calculated optical permittivities. That leaves a lone hole at its nearest interface, with the thick layer on each side going on for ever, and with any layer of under 8.5 Å between them as it is. No layer has free carriers. The defect has the lowest form that a search found near its site, from starts that were built by rule or proposed by learned potentials. It's named as it was built, and its bonds show what it became. Only a few of the added and near atoms have a hole. Most near ones were picked for a bond to an added atom or for the largest change of their potential in our DFT code, so they aren't typical. Each charge has the spin that a search for lower electronic states found in our DFT code, and keeps it with the hole. Of the charges that stayed at the defect, those given are up to three that HSE06 has lowest as the Fermi level crosses the gap of Si₀.₇₅Ge₀.₂₅, with the one at its top, and the neutral one of a bare O vacancy. None under −4 was tried, and those over +4 only for some impurities and added protons. The defect's own images are removed by that model too, with static permittivities, and its cell is lined up with the clean stack at the far atoms. Each binding energy is calculated as a difference from the same line in a gas. A shift uses no measured value. The valence edge of Si₀.₇₅Ge₀.₂₅ is its bulk's, at the layer's middle in the clean stack, in each functional's own bands, and a crystal's includes spin–orbit coupling. Its distance from this cell's last filled level is our DFT code's, with r²SCAN's for PBEsol. A measurement from the Fermi level is higher by that level's height over the edge. Against measurements, this study's HSE06 values (r²SCAN's at metals) were off on average by 0.32 eV (28.4%) in 55 shifts of atoms at interfaces or defects (with the right sign in 50 of the 51 of 0.3 eV or more), 0.33 eV (12.1%) in 16 shifts between layers (with the right sign in 16 of the 16 of 0.3 eV or more) and 0.42 eV (42% of a typical shift of 1 eV) in 38 lines counted from another element's or from a metal's Fermi level. Our marks are 25% with nine right signs in ten for each of the first two groups, and 0.5 eV for the third. By those, the first misses. Without GeO₂'s values, whose miss led us to change Ge's PAW file, the first group was 0.29 eV (26.6%) off, and the first misses. 49 more measured values have no calculated one. A measured peak's assignment to a bonding is itself often inferred, and some were measured on another shell, as Ga's and Ge's 3d. Of the shifts in the first two groups, Ge's 5 were 0.70 eV (39%) off, too small. As a test of the frozen core, HSE06's shifts between gas molecules were set against all-electron ΔSCF in PySCF: Ge 2p was, on average over 4 shifts, 0.04 eV (1%) too large. Each value is one atom's, in one small model, and atoms of one bonding differ by a few tenths of an eV in a glass. The core is frozen but for the hole."], "members": [{"member": "a vacancy of Ge (built at Ge70), 7.6 Å into the Si₀.₇₅Ge₀.₂₅ from interface 1: Ge45, 3.5 Å from the defect's centre, with bonds to four Si", "HSE06": -0.86, "r²SCAN": -0.85, "PBEsol": -0.75}, {"member": "a vacancy of Ge (built at Ge70), 7.6 Å into the Si₀.₇₅Ge₀.₂₅ from interface 1: Ge72, 2.1 Å from the defect's centre, with bonds to four Si", "HSE06": -0.98, "r²SCAN": -0.96, "PBEsol": -0.85}, {"member": "a vacancy of Ge (built at Ge89), 4.9 Å into the Si₀.₇₅Ge₀.₂₅ from interface 1: Ge99, 2.1 Å from the defect's centre, with bonds to three Si and one Ge", "HSE06": -0.94, "r²SCAN": -0.93, "PBEsol": -0.81}, {"member": "a vacancy of Ge (built at Ge99), 3.4 Å into the Si₀.₇₅Ge₀.₂₅ from interface 1: Ge111, 3.5 Å from the defect's centre, with bonds to four Si", "HSE06": -0.9, "r²SCAN": -0.88, "PBEsol": -0.77}, {"member": "a vacancy of Ge (built at Ge99), 3.4 Å into the Si₀.₇₅Ge₀.₂₅ from interface 1: Ge84, 2.1 Å from the defect's centre, with bonds to four Si", "HSE06": -0.95, "r²SCAN": -0.94, "PBEsol": -0.82}, {"member": "a vacancy of Ge (built at Ge106), 2.1 Å into the Si₀.₇₅Ge₀.₂₅ from interface 1: Ge86, 3.5 Å from the defect's centre, with bonds to two Ge and two Si", "HSE06": -0.9, "r²SCAN": -0.88, "PBEsol": -0.77}, {"member": "a vacancy of Ge (built at Ge111), 0.7 Å into the Si₀.₇₅Ge₀.₂₅ from interface 1: Ge99, 3.5 Å from the defect's centre, with bonds to two Ge and one Si", "HSE06": -0.99, "r²SCAN": -0.97, "PBEsol": -0.85}], "agreement": {"margin": 0.1, "all methods": {"on_each_member's_sign": {"agree": 7, "disagree": 0}, "on_each_pair's_order": {"agree": 0, "disagree": 0, "too_close_to_tell": 21}}, "r²SCAN against HSE06": {"on_each_member's_sign": {"agree": 7, "disagree": 0}, "on_each_pair's_order": {"agree": 2, "disagree": 0, "too_close_to_tell": 19}, "mean_difference": 0.0157, "mean_absolute_difference_as_percent_of_the_mean_size": 1.7, "mean_absolute_difference_in_changes_between_members_as_percent_of_their_mean_size": null}, "PBEsol against HSE06": {"on_each_member's_sign": {"agree": 7, "disagree": 0}, "on_each_pair's_order": {"agree": 0, "disagree": 0, "too_close_to_tell": 21}, "mean_difference": 0.129, "mean_absolute_difference_as_percent_of_the_mean_size": 13.8, "mean_absolute_difference_in_changes_between_members_as_percent_of_their_mean_size": null}}}, {"quantity": "the change that the defect makes in an atom's Ge 2p binding energy, in eV, with the defect in charge 0", "methods_and_checks": ["XPS binding energies by ΔSCF in VASP 6.6.1, with plane waves to 420 eV and PAW potentials, in the screened hybrid HSE06, the meta-GGA r²SCAN and the GGA PBEsol, each self-consistent. A binding energy is the total energy with one core electron taken from one atom, less the ground state's, with the atoms held. The valence electrons relax about the hole. The hole is spherical and has no spin, and the other core electrons are frozen, so there are no multiplets, spin–orbit splittings, satellites or widths. The structures were relaxed beforehand in our DFT code's HSE06. The runs have the one k-point (¼, ¼, ¼). The electron leaves the cell, and the hole's periodic images are removed by this study's own solution of Komsa and Pasquarello's model, with the layers' calculated optical permittivities. That leaves a lone hole at its nearest interface, with the thick layer on each side going on for ever, and with any layer of under 8.5 Å between them as it is. No layer has free carriers. The defect has the lowest form that a search found near its site, from starts that were built by rule or proposed by learned potentials. It's named as it was built, and its bonds show what it became. Only a few of the added and near atoms have a hole. Most near ones were picked for a bond to an added atom or for the largest change of their potential in our DFT code, so they aren't typical. Each charge has the spin that a search for lower electronic states found in our DFT code, and keeps it with the hole. Of the charges that stayed at the defect, those given are up to three that HSE06 has lowest as the Fermi level crosses the gap of Si₀.₇₅Ge₀.₂₅, with the one at its top, and the neutral one of a bare O vacancy. None under −4 was tried, and those over +4 only for some impurities and added protons. The defect's own images are removed by that model too, with static permittivities, and its cell is lined up with the clean stack at the far atoms. Each binding energy is calculated as a difference from the same line in a gas. A shift uses no measured value. The valence edge of Si₀.₇₅Ge₀.₂₅ is its bulk's, at the layer's middle in the clean stack, in each functional's own bands, and a crystal's includes spin–orbit coupling. Its distance from this cell's last filled level is our DFT code's, with r²SCAN's for PBEsol. A measurement from the Fermi level is higher by that level's height over the edge. Against measurements, this study's HSE06 values (r²SCAN's at metals) were off on average by 0.32 eV (28.4%) in 55 shifts of atoms at interfaces or defects (with the right sign in 50 of the 51 of 0.3 eV or more), 0.33 eV (12.1%) in 16 shifts between layers (with the right sign in 16 of the 16 of 0.3 eV or more) and 0.42 eV (42% of a typical shift of 1 eV) in 38 lines counted from another element's or from a metal's Fermi level. Our marks are 25% with nine right signs in ten for each of the first two groups, and 0.5 eV for the third. By those, the first misses. Without GeO₂'s values, whose miss led us to change Ge's PAW file, the first group was 0.29 eV (26.6%) off, and the first misses. 49 more measured values have no calculated one. A measured peak's assignment to a bonding is itself often inferred, and some were measured on another shell, as Ga's and Ge's 3d. Of the shifts in the first two groups, Ge's 5 were 0.70 eV (39%) off, too small. As a test of the frozen core, HSE06's shifts between gas molecules were set against all-electron ΔSCF in PySCF: Ge 2p was, on average over 4 shifts, 0.04 eV (1%) too large. Each value is one atom's, in one small model, and atoms of one bonding differ by a few tenths of an eV in a glass. The core is frozen but for the hole."], "members": [{"member": "a vacancy of Ge (built at Ge70), 7.6 Å into the Si₀.₇₅Ge₀.₂₅ from interface 1: Ge45, 3.8 Å from the defect's centre, with bonds to four Si", "HSE06": -0.1, "r²SCAN": -0.11, "PBEsol": -0.12}, {"member": "a vacancy of Ge (built at Ge70), 7.6 Å into the Si₀.₇₅Ge₀.₂₅ from interface 1: Ge72, 2.1 Å from the defect's centre, with bonds to three Si", "HSE06": -0.2, "r²SCAN": -0.33, "PBEsol": -0.33}, {"member": "a vacancy of Ge (built at Ge89), 4.9 Å into the Si₀.₇₅Ge₀.₂₅ from interface 1: Ge99, 2.1 Å from the defect's centre, with bonds to two Si and one Ge", "HSE06": -0.05, "r²SCAN": -0.18, "PBEsol": -0.2}, {"member": "a vacancy of Ge (built at Ge99), 3.4 Å into the Si₀.₇₅Ge₀.₂₅ from interface 1: Ge111, 3.8 Å from the defect's centre, with bonds to four Si", "HSE06": -0.13, "r²SCAN": -0.14, "PBEsol": -0.14}, {"member": "a vacancy of Ge (built at Ge99), 3.4 Å into the Si₀.₇₅Ge₀.₂₅ from interface 1: Ge84, 2.1 Å from the defect's centre, with bonds to three Si", "HSE06": -0.12, "r²SCAN": -0.24, "PBEsol": -0.25}, {"member": "a vacancy of Ge (built at Ge106), 2.1 Å into the Si₀.₇₅Ge₀.₂₅ from interface 1: Ge86, 3.9 Å from the defect's centre, with bonds to two Ge and two Si", "HSE06": -0.08, "r²SCAN": -0.1, "PBEsol": -0.1}, {"member": "a vacancy of Ge (built at Ge111), 0.7 Å into the Si₀.₇₅Ge₀.₂₅ from interface 1: Ge99, 3.9 Å from the defect's centre, with bonds to two Ge and two Si", "HSE06": -0.09, "r²SCAN": -0.1, "PBEsol": -0.1}], "agreement": {"margin": 0.1, "all methods": {"on_each_member's_sign": {"agree": 3, "disagree": 0, "too_close_to_tell": 4}, "on_each_pair's_order": {"agree": 3, "disagree": 0, "too_close_to_tell": 18}}, "r²SCAN against HSE06": {"on_each_member's_sign": {"agree": 3, "disagree": 0, "too_close_to_tell": 4}, "on_each_pair's_order": {"agree": 3, "disagree": 0, "too_close_to_tell": 18}, "mean_difference": -0.0614, "mean_absolute_difference_as_percent_of_the_mean_size": 55.8, "mean_absolute_difference_in_changes_between_members_as_percent_of_their_mean_size": null}, "PBEsol against HSE06": {"on_each_member's_sign": {"agree": 3, "disagree": 0, "too_close_to_tell": 4}, "on_each_pair's_order": {"agree": 3, "disagree": 0, "too_close_to_tell": 18}, "mean_difference": -0.0671, "mean_absolute_difference_as_percent_of_the_mean_size": 61.0, "mean_absolute_difference_in_changes_between_members_as_percent_of_their_mean_size": null}}}, {"quantity": "the change that the defect makes in an atom's Ge 2p binding energy, in eV, with the defect in charge −1", "methods_and_checks": ["XPS binding energies by ΔSCF in VASP 6.6.1, with plane waves to 420 eV and PAW potentials, in the screened hybrid HSE06, the meta-GGA r²SCAN and the GGA PBEsol, each self-consistent. A binding energy is the total energy with one core electron taken from one atom, less the ground state's, with the atoms held. The valence electrons relax about the hole. The hole is spherical and has no spin, and the other core electrons are frozen, so there are no multiplets, spin–orbit splittings, satellites or widths. The structures were relaxed beforehand in our DFT code's HSE06. The runs have the one k-point (¼, ¼, ¼). The electron leaves the cell, and the hole's periodic images are removed by this study's own solution of Komsa and Pasquarello's model, with the layers' calculated optical permittivities. That leaves a lone hole at its nearest interface, with the thick layer on each side going on for ever, and with any layer of under 8.5 Å between them as it is. No layer has free carriers. The defect has the lowest form that a search found near its site, from starts that were built by rule or proposed by learned potentials. It's named as it was built, and its bonds show what it became. Only a few of the added and near atoms have a hole. Most near ones were picked for a bond to an added atom or for the largest change of their potential in our DFT code, so they aren't typical. Each charge has the spin that a search for lower electronic states found in our DFT code, and keeps it with the hole. Of the charges that stayed at the defect, those given are up to three that HSE06 has lowest as the Fermi level crosses the gap of Si₀.₇₅Ge₀.₂₅, with the one at its top, and the neutral one of a bare O vacancy. None under −4 was tried, and those over +4 only for some impurities and added protons. The defect's own images are removed by that model too, with static permittivities, and its cell is lined up with the clean stack at the far atoms. Each binding energy is calculated as a difference from the same line in a gas. A shift uses no measured value. The valence edge of Si₀.₇₅Ge₀.₂₅ is its bulk's, at the layer's middle in the clean stack, in each functional's own bands, and a crystal's includes spin–orbit coupling. Its distance from this cell's last filled level is our DFT code's, with r²SCAN's for PBEsol. A measurement from the Fermi level is higher by that level's height over the edge. Against measurements, this study's HSE06 values (r²SCAN's at metals) were off on average by 0.32 eV (28.4%) in 55 shifts of atoms at interfaces or defects (with the right sign in 50 of the 51 of 0.3 eV or more), 0.33 eV (12.1%) in 16 shifts between layers (with the right sign in 16 of the 16 of 0.3 eV or more) and 0.42 eV (42% of a typical shift of 1 eV) in 38 lines counted from another element's or from a metal's Fermi level. Our marks are 25% with nine right signs in ten for each of the first two groups, and 0.5 eV for the third. By those, the first misses. Without GeO₂'s values, whose miss led us to change Ge's PAW file, the first group was 0.29 eV (26.6%) off, and the first misses. 49 more measured values have no calculated one. A measured peak's assignment to a bonding is itself often inferred, and some were measured on another shell, as Ga's and Ge's 3d. Of the shifts in the first two groups, Ge's 5 were 0.70 eV (39%) off, too small. As a test of the frozen core, HSE06's shifts between gas molecules were set against all-electron ΔSCF in PySCF: Ge 2p was, on average over 4 shifts, 0.04 eV (1%) too large. Each value is one atom's, in one small model, and atoms of one bonding differ by a few tenths of an eV in a glass. The core is frozen but for the hole."], "members": [{"member": "a vacancy of Ge (built at Ge70), 7.6 Å into the Si₀.₇₅Ge₀.₂₅ from interface 1: Ge45, 3.8 Å from the defect's centre, with bonds to four Si", "HSE06": -0.33, "r²SCAN": -0.33, "PBEsol": -0.3}, {"member": "a vacancy of Ge (built at Ge70), 7.6 Å into the Si₀.₇₅Ge₀.₂₅ from interface 1: Ge72, 2.1 Å from the defect's centre, with bonds to three Si", "HSE06": -1.01, "r²SCAN": -1.01, "PBEsol": -0.88}, {"member": "a vacancy of Ge (built at Ge89), 4.9 Å into the Si₀.₇₅Ge₀.₂₅ from interface 1: Ge99, 2.0 Å from the defect's centre, with bonds to two Si and one Ge", "HSE06": -0.89, "r²SCAN": -0.89, "PBEsol": -0.78}, {"member": "a vacancy of Ge (built at Ge99), 3.4 Å into the Si₀.₇₅Ge₀.₂₅ from interface 1: Ge111, 3.8 Å from the defect's centre, with bonds to four Si", "HSE06": -0.33, "r²SCAN": -0.34, "PBEsol": -0.31}, {"member": "a vacancy of Ge (built at Ge99), 3.4 Å into the Si₀.₇₅Ge₀.₂₅ from interface 1: Ge84, 2.1 Å from the defect's centre, with bonds to three Si", "note": "In HSE06 and r²SCAN the hole on Ge84 in charge −1 moves the unpaired electrons among the defect's atoms, which is counted in its screening, though sudden photoemission need not do that.", "HSE06": -0.9, "r²SCAN": -0.91}, {"member": "a vacancy of Ge (built at Ge106), 2.1 Å into the Si₀.₇₅Ge₀.₂₅ from interface 1: Ge86, 3.6 Å from the defect's centre, with bonds to two Ge and two Si", "HSE06": -0.45, "r²SCAN": -0.46, "PBEsol": -0.41}, {"member": "a vacancy of Ge (built at Ge111), 0.7 Å into the Si₀.₇₅Ge₀.₂₅ from interface 1: Ge99, 3.6 Å from the defect's centre, with bonds to two Ge and one Si", "note": "With the defect in charge −1, the defect has rebonded, and left the site at which it was built; Si109 has moved onto the site of Ge111.", "HSE06": -0.86, "r²SCAN": -0.86, "PBEsol": -0.74}], "agreement": {"margin": 0.1, "all methods": {"on_each_member's_sign": {"agree": 7, "disagree": 0}, "on_each_pair's_order": {"agree": 14, "disagree": 0, "too_close_to_tell": 7}}, "r²SCAN against HSE06": {"on_each_member's_sign": {"agree": 7, "disagree": 0}, "on_each_pair's_order": {"agree": 16, "disagree": 0, "too_close_to_tell": 5}, "mean_difference": -0.00429, "mean_absolute_difference_as_percent_of_the_mean_size": 0.6, "mean_absolute_difference_in_changes_between_members_as_percent_of_their_mean_size": 1.7}, "PBEsol against HSE06": {"on_each_member's_sign": {"agree": 6, "disagree": 0}, "on_each_pair's_order": {"agree": 11, "disagree": 0, "too_close_to_tell": 4}, "mean_difference": 0.075, "mean_absolute_difference_as_percent_of_the_mean_size": 11.6, "mean_absolute_difference_in_changes_between_members_as_percent_of_their_mean_size": 16.2}}}, {"quantity": "the change that the defect makes in an atom's Si 2p binding energy, in eV, with the defect in charge −2", "methods_and_checks": ["XPS binding energies by ΔSCF in VASP 6.6.1, with plane waves to 420 eV and PAW potentials, in the screened hybrid HSE06, the meta-GGA r²SCAN and the GGA PBEsol, each self-consistent. A binding energy is the total energy with one core electron taken from one atom, less the ground state's, with the atoms held. The valence electrons relax about the hole. The hole is spherical and has no spin, and the other core electrons are frozen, so there are no multiplets, spin–orbit splittings, satellites or widths. The structures were relaxed beforehand in our DFT code's HSE06. The runs have the one k-point (¼, ¼, ¼). The electron leaves the cell, and the hole's periodic images are removed by this study's own solution of Komsa and Pasquarello's model, with the layers' calculated optical permittivities. That leaves a lone hole at its nearest interface, with the thick layer on each side going on for ever, and with any layer of under 8.5 Å between them as it is. No layer has free carriers. The defect has the lowest form that a search found near its site, from starts that were built by rule or proposed by learned potentials. It's named as it was built, and its bonds show what it became. Only a few of the added and near atoms have a hole. Most near ones were picked for a bond to an added atom or for the largest change of their potential in our DFT code, so they aren't typical. Each charge has the spin that a search for lower electronic states found in our DFT code, and keeps it with the hole. Of the charges that stayed at the defect, those given are up to three that HSE06 has lowest as the Fermi level crosses the gap of Si₀.₇₅Ge₀.₂₅, with the one at its top, and the neutral one of a bare O vacancy. None under −4 was tried, and those over +4 only for some impurities and added protons. The defect's own images are removed by that model too, with static permittivities, and its cell is lined up with the clean stack at the far atoms. Each binding energy is calculated as a difference from the same line in a gas, and put on an absolute scale by the measured Si 2p at 107.3 eV in SiH₄ (as given in Ozaki, arXiv:1607.05544, 2016). A shift uses no measured value. The valence edge of Si₀.₇₅Ge₀.₂₅ is its bulk's, at the layer's middle in the clean stack, in each functional's own bands, and a crystal's includes spin–orbit coupling. Its distance from this cell's last filled level is our DFT code's, with r²SCAN's for PBEsol. A measurement from the Fermi level is higher by that level's height over the edge. Against measurements, this study's HSE06 values (r²SCAN's at metals) were off on average by 0.32 eV (28.4%) in 55 shifts of atoms at interfaces or defects (with the right sign in 50 of the 51 of 0.3 eV or more), 0.33 eV (12.1%) in 16 shifts between layers (with the right sign in 16 of the 16 of 0.3 eV or more) and 0.42 eV (42% of a typical shift of 1 eV) in 38 lines counted from another element's or from a metal's Fermi level. Our marks are 25% with nine right signs in ten for each of the first two groups, and 0.5 eV for the third. By those, the first misses. Without GeO₂'s values, whose miss led us to change Ge's PAW file, the first group was 0.29 eV (26.6%) off, and the first misses. 49 more measured values have no calculated one. A measured peak's assignment to a bonding is itself often inferred, and some were measured on another shell, as Ga's and Ge's 3d. Of the shifts in the first two groups, Si's 36 were 0.20 eV (10.8%) off. As a test of the frozen core, HSE06's shifts between gas molecules were set against all-electron ΔSCF in PySCF: Si 2p was, on average over 5 shifts, 0.26 eV (12%) too large. Each value is one atom's, in one small model, and atoms of one bonding differ by a few tenths of an eV in a glass. The core is frozen but for the hole."], "members": [{"member": "a vacancy of Ge (built at Ge70), 7.6 Å into the Si₀.₇₅Ge₀.₂₅ from interface 1: Si76, 2.1 Å from the defect's centre, with bonds to three Si and one Ge", "HSE06": -0.76, "r²SCAN": -0.75, "PBEsol": -0.64}, {"member": "a vacancy of Ge (built at Ge89), 4.9 Å into the Si₀.₇₅Ge₀.₂₅ from interface 1: Si64, 3.6 Å from the defect's centre, with bonds to three Si", "HSE06": -0.87, "r²SCAN": -0.86, "PBEsol": -0.74}, {"member": "a vacancy of Ge (built at Ge89), 4.9 Å into the Si₀.₇₅Ge₀.₂₅ from interface 1: Si91, 2.1 Å from the defect's centre, with bonds to three Si", "HSE06": -0.94, "r²SCAN": -0.93, "PBEsol": -0.8}, {"member": "a vacancy of Ge (built at Ge99), 3.4 Å into the Si₀.₇₅Ge₀.₂₅ from interface 1: Si104, 2.1 Å from the defect's centre, with bonds to three Si and one Ge", "HSE06": -0.79, "r²SCAN": -0.77, "PBEsol": -0.65}, {"member": "a vacancy of Ge (built at Ge106), 2.1 Å into the Si₀.₇₅Ge₀.₂₅ from interface 1: Si113, 2.1 Å from the defect's centre, with bonds to four Si", "HSE06": -0.87, "r²SCAN": -0.86, "PBEsol": -0.74}, {"member": "a vacancy of Ge (built at Ge111), 0.7 Å into the Si₀.₇₅Ge₀.₂₅ from interface 1: Si101, 2.1 Å from the defect's centre, with bonds to four Si", "HSE06": -0.8, "r²SCAN": -0.79, "PBEsol": -0.67}], "agreement": {"margin": 0.1, "all methods": {"on_each_member's_sign": {"agree": 6, "disagree": 0}, "on_each_pair's_order": {"agree": 3, "disagree": 0, "too_close_to_tell": 12}}, "r²SCAN against HSE06": {"on_each_member's_sign": {"agree": 6, "disagree": 0}, "on_each_pair's_order": {"agree": 5, "disagree": 0, "too_close_to_tell": 10}, "mean_difference": 0.0117, "mean_absolute_difference_as_percent_of_the_mean_size": 1.4, "mean_absolute_difference_in_changes_between_members_as_percent_of_their_mean_size": null}, "PBEsol against HSE06": {"on_each_member's_sign": {"agree": 6, "disagree": 0}, "on_each_pair's_order": {"agree": 3, "disagree": 0, "too_close_to_tell": 12}, "mean_difference": 0.132, "mean_absolute_difference_as_percent_of_the_mean_size": 15.7, "mean_absolute_difference_in_changes_between_members_as_percent_of_their_mean_size": null}}}, {"quantity": "the change that the defect makes in an atom's Si 2p binding energy, in eV, with the defect in charge 0", "methods_and_checks": ["XPS binding energies by ΔSCF in VASP 6.6.1, with plane waves to 420 eV and PAW potentials, in the screened hybrid HSE06, the meta-GGA r²SCAN and the GGA PBEsol, each self-consistent. A binding energy is the total energy with one core electron taken from one atom, less the ground state's, with the atoms held. The valence electrons relax about the hole. The hole is spherical and has no spin, and the other core electrons are frozen, so there are no multiplets, spin–orbit splittings, satellites or widths. The structures were relaxed beforehand in our DFT code's HSE06. The runs have the one k-point (¼, ¼, ¼). The electron leaves the cell, and the hole's periodic images are removed by this study's own solution of Komsa and Pasquarello's model, with the layers' calculated optical permittivities. That leaves a lone hole at its nearest interface, with the thick layer on each side going on for ever, and with any layer of under 8.5 Å between them as it is. No layer has free carriers. The defect has the lowest form that a search found near its site, from starts that were built by rule or proposed by learned potentials. It's named as it was built, and its bonds show what it became. Only a few of the added and near atoms have a hole. Most near ones were picked for a bond to an added atom or for the largest change of their potential in our DFT code, so they aren't typical. Each charge has the spin that a search for lower electronic states found in our DFT code, and keeps it with the hole. Of the charges that stayed at the defect, those given are up to three that HSE06 has lowest as the Fermi level crosses the gap of Si₀.₇₅Ge₀.₂₅, with the one at its top, and the neutral one of a bare O vacancy. None under −4 was tried, and those over +4 only for some impurities and added protons. The defect's own images are removed by that model too, with static permittivities, and its cell is lined up with the clean stack at the far atoms. Each binding energy is calculated as a difference from the same line in a gas, and put on an absolute scale by the measured Si 2p at 107.3 eV in SiH₄ (as given in Ozaki, arXiv:1607.05544, 2016). A shift uses no measured value. The valence edge of Si₀.₇₅Ge₀.₂₅ is its bulk's, at the layer's middle in the clean stack, in each functional's own bands, and a crystal's includes spin–orbit coupling. Its distance from this cell's last filled level is our DFT code's, with r²SCAN's for PBEsol. A measurement from the Fermi level is higher by that level's height over the edge. Against measurements, this study's HSE06 values (r²SCAN's at metals) were off on average by 0.32 eV (28.4%) in 55 shifts of atoms at interfaces or defects (with the right sign in 50 of the 51 of 0.3 eV or more), 0.33 eV (12.1%) in 16 shifts between layers (with the right sign in 16 of the 16 of 0.3 eV or more) and 0.42 eV (42% of a typical shift of 1 eV) in 38 lines counted from another element's or from a metal's Fermi level. Our marks are 25% with nine right signs in ten for each of the first two groups, and 0.5 eV for the third. By those, the first misses. Without GeO₂'s values, whose miss led us to change Ge's PAW file, the first group was 0.29 eV (26.6%) off, and the first misses. 49 more measured values have no calculated one. A measured peak's assignment to a bonding is itself often inferred, and some were measured on another shell, as Ga's and Ge's 3d. Of the shifts in the first two groups, Si's 36 were 0.20 eV (10.8%) off. As a test of the frozen core, HSE06's shifts between gas molecules were set against all-electron ΔSCF in PySCF: Si 2p was, on average over 5 shifts, 0.26 eV (12%) too large. Each value is one atom's, in one small model, and atoms of one bonding differ by a few tenths of an eV in a glass. The core is frozen but for the hole."], "members": [{"member": "a vacancy of Ge (built at Ge70), 7.6 Å into the Si₀.₇₅Ge₀.₂₅ from interface 1: Si76, 2.1 Å from the defect's centre, with bonds to two Si and one Ge", "HSE06": 0.01, "r²SCAN": -0.12}, {"member": "a vacancy of Ge (built at Ge89), 4.9 Å into the Si₀.₇₅Ge₀.₂₅ from interface 1: Si64, 3.9 Å from the defect's centre, with bonds to four Si", "HSE06": -0.1, "r²SCAN": -0.12, "PBEsol": -0.11}, {"member": "a vacancy of Ge (built at Ge89), 4.9 Å into the Si₀.₇₅Ge₀.₂₅ from interface 1: Si91, 2.1 Å from the defect's centre, with bonds to three Si", "HSE06": -0.01, "r²SCAN": -0.14, "PBEsol": -0.14}, {"member": "a vacancy of Ge (built at Ge99), 3.4 Å into the Si₀.₇₅Ge₀.₂₅ from interface 1: Si104, 2.0 Å from the defect's centre, with bonds to two Si and one Ge", "HSE06": 0.01, "r²SCAN": -0.1, "PBEsol": -0.1}, {"member": "a vacancy of Ge (built at Ge106), 2.1 Å into the Si₀.₇₅Ge₀.₂₅ from interface 1: Si113, 2.1 Å from the defect's centre, with bonds to three Si", "HSE06": 0.01, "r²SCAN": -0.13, "PBEsol": -0.14}, {"member": "a vacancy of Ge (built at Ge111), 0.7 Å into the Si₀.₇₅Ge₀.₂₅ from interface 1: Si101, 2.1 Å from the defect's centre, with bonds to three Si", "HSE06": 0.09, "r²SCAN": -0.03, "PBEsol": -0.03}], "agreement": {"margin": 0.1, "all methods": {"on_each_member's_sign": {"agree": 0, "disagree": 0, "too_close_to_tell": 6}, "on_each_pair's_order": {"agree": 0, "disagree": 0, "too_close_to_tell": 15}}, "r²SCAN against HSE06": {"on_each_member's_sign": {"agree": 0, "disagree": 0, "too_close_to_tell": 6}, "on_each_pair's_order": {"agree": 0, "disagree": 0, "too_close_to_tell": 15}, "mean_difference": -0.108, "mean_absolute_difference_as_percent_of_the_mean_size": null, "mean_absolute_difference_in_changes_between_members_as_percent_of_their_mean_size": null}, "PBEsol against HSE06": {"on_each_member's_sign": {"agree": 0, "disagree": 0, "too_close_to_tell": 5}, "on_each_pair's_order": {"agree": 0, "disagree": 0, "too_close_to_tell": 10}, "mean_difference": -0.104, "mean_absolute_difference_as_percent_of_the_mean_size": null, "mean_absolute_difference_in_changes_between_members_as_percent_of_their_mean_size": null}}}, {"quantity": "the change that the defect makes in an atom's Si 2p binding energy, in eV, with the defect in charge −1", "methods_and_checks": ["XPS binding energies by ΔSCF in VASP 6.6.1, with plane waves to 420 eV and PAW potentials, in the screened hybrid HSE06, the meta-GGA r²SCAN and the GGA PBEsol, each self-consistent. A binding energy is the total energy with one core electron taken from one atom, less the ground state's, with the atoms held. The valence electrons relax about the hole. The hole is spherical and has no spin, and the other core electrons are frozen, so there are no multiplets, spin–orbit splittings, satellites or widths. The structures were relaxed beforehand in our DFT code's HSE06. The runs have the one k-point (¼, ¼, ¼). The electron leaves the cell, and the hole's periodic images are removed by this study's own solution of Komsa and Pasquarello's model, with the layers' calculated optical permittivities. That leaves a lone hole at its nearest interface, with the thick layer on each side going on for ever, and with any layer of under 8.5 Å between them as it is. No layer has free carriers. The defect has the lowest form that a search found near its site, from starts that were built by rule or proposed by learned potentials. It's named as it was built, and its bonds show what it became. Only a few of the added and near atoms have a hole. Most near ones were picked for a bond to an added atom or for the largest change of their potential in our DFT code, so they aren't typical. Each charge has the spin that a search for lower electronic states found in our DFT code, and keeps it with the hole. Of the charges that stayed at the defect, those given are up to three that HSE06 has lowest as the Fermi level crosses the gap of Si₀.₇₅Ge₀.₂₅, with the one at its top, and the neutral one of a bare O vacancy. None under −4 was tried, and those over +4 only for some impurities and added protons. The defect's own images are removed by that model too, with static permittivities, and its cell is lined up with the clean stack at the far atoms. Each binding energy is calculated as a difference from the same line in a gas, and put on an absolute scale by the measured Si 2p at 107.3 eV in SiH₄ (as given in Ozaki, arXiv:1607.05544, 2016). A shift uses no measured value. The valence edge of Si₀.₇₅Ge₀.₂₅ is its bulk's, at the layer's middle in the clean stack, in each functional's own bands, and a crystal's includes spin–orbit coupling. Its distance from this cell's last filled level is our DFT code's, with r²SCAN's for PBEsol. A measurement from the Fermi level is higher by that level's height over the edge. Against measurements, this study's HSE06 values (r²SCAN's at metals) were off on average by 0.32 eV (28.4%) in 55 shifts of atoms at interfaces or defects (with the right sign in 50 of the 51 of 0.3 eV or more), 0.33 eV (12.1%) in 16 shifts between layers (with the right sign in 16 of the 16 of 0.3 eV or more) and 0.42 eV (42% of a typical shift of 1 eV) in 38 lines counted from another element's or from a metal's Fermi level. Our marks are 25% with nine right signs in ten for each of the first two groups, and 0.5 eV for the third. By those, the first misses. Without GeO₂'s values, whose miss led us to change Ge's PAW file, the first group was 0.29 eV (26.6%) off, and the first misses. 49 more measured values have no calculated one. A measured peak's assignment to a bonding is itself often inferred, and some were measured on another shell, as Ga's and Ge's 3d. Of the shifts in the first two groups, Si's 36 were 0.20 eV (10.8%) off. As a test of the frozen core, HSE06's shifts between gas molecules were set against all-electron ΔSCF in PySCF: Si 2p was, on average over 5 shifts, 0.26 eV (12%) too large. Each value is one atom's, in one small model, and atoms of one bonding differ by a few tenths of an eV in a glass. The core is frozen but for the hole."], "members": [{"member": "a vacancy of Ge (built at Ge70), 7.6 Å into the Si₀.₇₅Ge₀.₂₅ from interface 1: Si76, 2.2 Å from the defect's centre, with bonds to two Si and one Ge", "note": "In HSE06 and r²SCAN the hole on Si76 in charge −1 moves the unpaired electrons among the defect's atoms, which is counted in its screening, though sudden photoemission need not do that.", "HSE06": -0.85, "r²SCAN": -0.85}, {"member": "a vacancy of Ge (built at Ge89), 4.9 Å into the Si₀.₇₅Ge₀.₂₅ from interface 1: Si64, 3.8 Å from the defect's centre, with bonds to four Si", "HSE06": -0.31, "r²SCAN": -0.32, "PBEsol": -0.29}, {"member": "a vacancy of Ge (built at Ge89), 4.9 Å into the Si₀.₇₅Ge₀.₂₅ from interface 1: Si91, 2.2 Å from the defect's centre, with bonds to three Si", "note": "In HSE06 and r²SCAN the hole on Si91 in charge −1 moves the unpaired electrons among the defect's atoms, which is counted in its screening, though sudden photoemission need not do that.", "HSE06": -0.87, "r²SCAN": -0.89}, {"member": "a vacancy of Ge (built at Ge99), 3.4 Å into the Si₀.₇₅Ge₀.₂₅ from interface 1: Si104, 1.9 Å from the defect's centre, with bonds to two Si and one Ge", "HSE06": -0.11, "r²SCAN": -0.19, "PBEsol": -0.16}, {"member": "a vacancy of Ge (built at Ge111), 0.7 Å into the Si₀.₇₅Ge₀.₂₅ from interface 1: Si101, 2.1 Å from the defect's centre, with bonds to four Si", "note": "With the defect in charge −1, the defect has rebonded, and left the site at which it was built; Si109 has moved onto the site of Ge111.", "HSE06": -0.05, "r²SCAN": -0.1, "PBEsol": -0.1}], "agreement": {"margin": 0.1, "all methods": {"on_each_member's_sign": {"agree": 4, "disagree": 0, "too_close_to_tell": 1}, "on_each_pair's_order": {"agree": 8, "disagree": 0, "too_close_to_tell": 2}}, "r²SCAN against HSE06": {"on_each_member's_sign": {"agree": 4, "disagree": 0, "too_close_to_tell": 1}, "on_each_pair's_order": {"agree": 8, "disagree": 0, "too_close_to_tell": 2}, "mean_difference": -0.032, "mean_absolute_difference_as_percent_of_the_mean_size": 7.3, "mean_absolute_difference_in_changes_between_members_as_percent_of_their_mean_size": 8.4}, "PBEsol against HSE06": {"on_each_member's_sign": {"agree": 2, "disagree": 0, "too_close_to_tell": 1}, "on_each_pair's_order": {"agree": 2, "disagree": 0, "too_close_to_tell": 1}, "mean_difference": -0.0267, "mean_absolute_difference_as_percent_of_the_mean_size": 25.5, "mean_absolute_difference_in_changes_between_members_as_percent_of_their_mean_size": 26.9}}}]}